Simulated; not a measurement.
{"formula": "NaB3O3(OH)4", "space_group": "C2/c", "property": "band gap under pressure", "method": {"name": "r²SCAN, from cells of slightly less and more volume with the shape and atoms relaxed, at 0 K", "program": "dft", "known_error": "In our tests of r²SCAN on nine mostly stiff crystals without moments, the gap's dE/d ln V was on average 1.0 eV from the measured one and its dE/dP 7 meV per GPa, though a soft crystal's error per GPa can be many times that."}, "notes": ["The remaining notes are on the crystal's structure and ground state.", "The gap in r²SCAN is typically 20 to 30% too narrow, by our tests."], "values": {"gap_slope_with_pressure_meV_per_GPa": 114, "gap_slope_with_log_volume_eV": -3.75, "least_direct_gap_slope_with_log_volume_eV": -3.74, "hydrostatic_bulk_modulus_GPa": 32.8}, "structure": {"cell": {"a": 18.327, "b": 9.848, "c": 6.261, "beta": 104.21}, "sites": [["Na", "8f", 0.173, 0.2377, 0.1028], ["H", "8f", 0.0519, 0.0792, 0.9733], ["H", "8f", 0.0591, 0.4422, 0.0017], ["H", "8f", 0.1956, 0.4337, 0.8309], ["H", "8f", 0.2493, 0.3839, 0.45], ["B", "8f", 0.0215, 0.3012, 0.5163], ["B", "8f", 0.097, 0.1011, 0.5008], ["B", "8f", 0.1587, 0.3288, 0.5538], ["O", "8f", 0.0295, 0.16, 0.5183], ["O", "8f", 0.0501, 0.3436, 0.9946], ["O", "8f", 0.0805, 0.3833, 0.5165], ["O", "8f", 0.1009, 0.0364, 0.9802], ["O", "8f", 0.1562, 0.1807, 0.4946], ["O", "8f", 0.1952, 0.4002, 0.4044], ["O", "8f", 0.1991, 0.3389, 0.7839]], "relaxed_in": "r²SCAN", "starting_structure": "a measured one from the Crystallography Open Database"}, "ground_state": {"method": "r²SCAN", "program": "dft", "energy_above_hull_meV_per_atom": 0, "band_gap_eV": 6.12, "magnetic_order": "none"}, "notes_on_the_results": {"notes": ["With 2% less and more volume (steps of 0.02 in ln V), and the shape and atoms relaxed, the pressure changes by +0.70 and −0.62 GPa, which is a bulk modulus of 32.8 GPa. Each 1% of volume changes a by 0.24%, b by 0.14% and c by 0.59%, and the angles too.", "The r²SCAN gap changes by +76 meV when squeezed and by −74 meV when stretched, so dE/d ln V is −3.75 eV and dE/dP is 114.2 meV per GPa.", "The least direct gap changes by +76 meV when squeezed and by −74 meV when stretched, so its dE/d ln V is −3.74 eV and its dE/dP is 114.0 meV per GPa."]}, "run_times": {"this_property": ["r²SCAN relaxation in a fixed cell, 7 runs (60 atoms, 75 k-points): from 48 s (4 steps) to 80 s (6 steps) on 16 vCPUs (Intel Xeon), summing to 7.5 min.", "r²SCAN single point with band energies, 3 runs (60 atoms, 24 k-points, bands at 41 k-points): 23 to 38 s each on 16 vCPUs (Intel Xeon), summing to 85 s.", "Together these used 2.4 vCPU-hours."]}}